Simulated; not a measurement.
{"formula": "Hf2MoAl", "space_group": "P4/mmm", "property": "plasma frequency and Fermi velocity", "method": {"name": "r²SCAN", "program": "The DFT code and BoltzTraP2 26.3.1", "known_error": "In our tests on 28 metals, its plasma frequencies missed the measured ones by 13% in the median and were mostly too high, most of all in the magnets Fe and FeSn, at 1.7 and 2.6 times the measured."}, "notes": ["BoltzTraP2 interpolated the bands from 252 irreducible k-points. The sums over the Fermi surface are at 300 K, without spin–orbit coupling. The plasma frequency is Drude's, unscreened. All electrons are taken to have one mean free path λ, which isn't calculated. Correlations that make electrons heavier are left out."], "values": {"plasma_frequency_eV": 4.31, "rms_fermi_velocity_1e5_m_per_s": 4.88, "resistivity_times_mean_free_path_1e-16_ohm_m2": 13.7, "lowest_plasma_frequency_eV": 3.67, "highest_plasma_frequency_eV": 5.36, "resistivity_times_mean_free_path_along_best_axis_1e-16_ohm_m2": 9.06, "resistivity_times_mean_free_path_along_worst_axis_1e-16_ohm_m2": 18.4}, "structure": {"cell": {"a": 4.558, "c": 3.542}, "sites": [["Hf", "2e", 0, 0.5, 0.5], ["Mo", "1a", 0, 0, 0], ["Al", "1c", 0.5, 0.5, 0]], "relaxed_in": "r²SCAN", "starting_structure": "a calculated one from the Alexandria database"}, "ground_state": {"method": "r²SCAN", "program": "dft", "energy_above_hull_meV_per_atom": 30, "magnetic_order": "none"}, "notes_on_the_results": {"notes": ["The plasma frequency is 3.67 eV in the ab plane and 5.36 along c, with a root mean square of 4.31. On their own k-mesh, these sums have 0.55 states per eV and atom at the Fermi level.", "The resistivity times λ is 18.4 × 10⁻¹⁶ Ω m² in the ab plane and 9.06 along c, with a harmonic mean of 13.7.", "The remaining notes are on the crystal's structure and ground state.", "The crystal lies 30 meV per atom above another structure of this formula, one from OQMD in space group P4/mmm too but with its atoms arranged differently."]}, "run_times": {"this_property": ["r²SCAN single point with band energies, 3 runs (4 atoms, 588 k-points): from 13 s (bands at 100 k-points) to 23 s (bands at 320 k-points) on 4 vCPUs (Intel Xeon), summing to 49 s.", "BoltzTraP2, band interpolation and Boltzmann transport, 2 runs (4 atoms, 6 bands): 7 s (100 irreducible k-points) and 7 s (252 irreducible k-points) on 4 vCPUs (AMD EPYC).", "Together these used 4.2 vCPU-minutes."]}}